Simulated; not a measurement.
{"formula": "Sc3ZnGa2", "space_group": "P4/mmm", "property": "relaxed structure and formation energy", "method": {"name": "r²SCAN", "program": "dft", "known_error": "On alloys and other crystals with few anions or none in our tests, it missed measured formation enthalpies by 0.05 eV per atom and volumes by 1.5% on average. Its competing phases and elements may have used any of our builds. Put on one zero, their energies agreed within 0.13 meV per atom in nine of ten, but about one magnetic run in fifty ended in another state."}, "notes": ["A learned potential took the relaxation's first steps, and DFT finished it. No distortion of lower symmetry was looked for, except any that an order of spins or orbitals brings, so the crystal may be unstable against one.", "The hull is built from a list of measured and predicted phases of these elements, in the same method. Most of those were relaxed by a learned potential and then loosely by DFT, which in a few left the potential's cell as it was.", "In our tests the cohesive energies of 22 transition metals missed by 0.4 eV per atom on average, and a compound carries its elements' errors in proportion.", "The states at the Fermi level are averaged over about 0.1 eV.", "A label such as Sc1 counts that element's sites, in the structure's order.", "The formation energy is relative to hcp Sc (ferromagnetic in r²SCAN, unlike the real metal; the moments lower that metal by about 40 meV per Sc atom), hcp Zn and α-Ga."], "caution": "Some of these results are doubtful; see the notes after them.", "values": {"formation_energy_eV_per_atom": -0.576, "energy_above_hull_meV_per_atom": 32, "cohesive_energy_eV_per_atom": 3.78, "band_gap_eV": 0.0, "states_at_fermi_level_per_eV_per_atom": 0.49, "unenhanced_sommerfeld_coefficient_mJ_per_K2_per_mol_of_atoms": 1.15, "density_g_per_cm3": 5.07, "volume_Å3_per_atom": 18.53, "magnetic_order": "none", "dimensions_of_bonding": 3, "is_polar": false, "nearest_neighbours_Å": {"Sc–Zn": 2.87, "Sc–Ga": 2.88}, "neighbours": {"Sc1": "8 Ga at 2.92 Å and 6 Sc (4 at 3.31 and 2 at 3.41 Å)", "Sc2": "4 Zn at 2.87 Å, 4 Ga at 2.88 Å and 6 Sc (5 at 3.31 and 1 at 3.41 Å)", "Zn": "8 Sc at 2.87 Å, 4 Zn at 3.31 Å and 2 Ga at 3.32 Å", "Ga": "8 Sc (4 at 2.88 and 4 at 2.92 Å), 4 Ga at 3.31 Å and 1 Zn at 3.32 Å"}, "lowest_mixture_of_other_formulas": [{"formula": "Sc3Ga2", "space_group": "I4/mcm", "share_of_atoms": 0.5, "formation_energy_eV_per_atom": -0.643, "structure_is_from": "the Materials Project"}, {"formula": "ScZnGa", "space_group": "P6_3mc", "share_of_atoms": 0.3, "formation_energy_eV_per_atom": -0.617, "structure_is_from": "our own calculations"}, {"formula": "Sc3Zn2Ga", "space_group": "P-3m1", "share_of_atoms": 0.2, "formation_energy_eV_per_atom": -0.509, "structure_is_from": "Alexandria"}], "energy_above_that_mixture_meV_per_atom": 32}, "structure": {"cell": {"a": 3.314, "c": 10.12}, "sites": [["Sc", "1a", 0, 0, 0], ["Sc", "2g", 0, 0, 0.3366], ["Zn", "1d", 0.5, 0.5, 0.5], ["Ga", "2h", 0.5, 0.5, 0.1715]], "relaxed_in": "r²SCAN", "before_relaxation": {"source": "a calculated one from the Alexandria database", "space_group": "P4/mmm", "cell": {"a": 3.338, "c": 10.123}, "sites": [["Sc", "1a", 0, 0, 0], ["Sc", "2g", 0, 0, 0.3366], ["Zn", "1d", 0.5, 0.5, 0.5], ["Ga", "2h", 0.5, 0.5, 0.1714]]}}, "notes_on_the_results": {"notes": ["Another structure of this formula, one from Alexandria in space group P-3m1, lies 10 meV per atom below the crystal. That structure has a formation energy of −0.587 eV per atom and 18.5 Å³ per atom, and is listed with 12 atoms in its primitive cell. On its own mesh of k-points, that structure's gap is zero in r²SCAN.", "No lower state came from starting with parallel or opposed spins. The first, coarse run had moments, which died in the relaxation."]}, "run_times": {"relaxation_and_ground_state": ["The learned potential PET-MAD, first guess at the structure, which DFT may not use (6 atoms): 9 s on 4 vCPUs (Intel Xeon).", "r²SCAN single point, 12 runs: from 3 s (6 atoms, 288 k-points, light settings) to 22 s (12 atoms, 144 k-points, spin-polarised, light settings) on 4 vCPUs, summing to 2.6 min.", "r²SCAN relaxation, 2 runs (6 atoms, 324 k-points, spin-polarised, 4 steps): 7 to 10 s each on 16 vCPUs.", "r²SCAN single point with band energies (6 atoms, 392 k-points, bands at 196 k-points): 10 s on 4 vCPUs (AMD EPYC).", "Together these used 16 vCPU-minutes."]}}